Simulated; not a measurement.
{"material": "amorphous As₃₃Te₆₇", "family": "selector and phase-change alloys", "design": {"base": "Te", "second": "As", "second_percent": 33, "third": null, "third_percent": 0, "fourth": null, "fourth_percent": 0}, "nominal_atomic_percent": {"As": 33.0, "Te": 67.0}, "method": "One cell of this glass, which learned potentials quenched from the melt and DFT then relaxed. One cell's values scatter about the glass's. The melts were cooled under a load, which was chosen to bring six trial glasses near their measured densities. So fast a quench leaves more disorder than a real glass has, and the composition may really crystallise or unmix. VASP then calculated the cells in r²SCAN+rVV10 at one k-point, without spin. A cell counts as relaxed if no force is over 0.15 eV/Å. A learned potential proposes how the ions follow a strain or a field, and directions in which it slides are pinned. That can leave one cell's modulus a fifth too high. The moduli are Voigt's averages, an upper bound. Neighbours are counted within 0.4 Å of the sum of their covalent radii but not across four-membered rings, and their means are over the atoms. The mean bond length averages each kind of bond's median. The formation energy is from the elements' crystals and molecules, whose runs had their own cutoff and k-meshes, with no correction. The electrons' responses are plain r²SCAN's. The spectrum is of independent electrons on a finer mesh, with the empty bands raised by HSE06's shift. Tauc's line is fitted where α is 100,000 to 400,000 per cm. The index is at 1550 nm, from that spectrum alone. The index leaves out the defects' absorption, below the Tauc gap or under 0.25 eV in r²SCAN. A nearly gapless cell's index can be a fifth from the others'.", "check_against_measurements": {"summary": "Against measurements on chalcogenide films and glasses, this method's mean error, and its root-mean-square error in a change, were: density 3% low and 4% (32 cases, and 1 with no value); Young's modulus 14% low and 20% (32 cases); index 7% high and 11% (18 cases); dielectric constant κ 4% high and 24% (8 cases, and 2 with no value); Tauc gap 22% low and 29% (27 cases). Over amorphous materials of all sorts, they were 1% high and 2% for 50 bond lengths, and 1% high and 13% for 53 coordination numbers. Between like materials the Tauc gap did no better than predicting no change. There were too few cases to judge dielectric constant κ. No formation energy or thermal conductivity was compared.", "properties": {"density": {"bar": "met", "least_change_taken_as_resolved": "10%"}, "Young's modulus": {"bar": "missed, with an error in a change of 20%, against a bar of 13% and 44% for predicting no change", "least_change_taken_as_resolved": "22%"}, "refractive index": {"bar": "missed, with an error in a change of 11%, against a bar of 3.5% and 22% for predicting no change", "least_change_taken_as_resolved": "13%"}, "mean bond length": {"bar": "missed, with an error in a change of 2.7% among films, against a bar of 2% and 22% for predicting no change", "least_change_taken_as_resolved": "4%"}, "mean coordination number": {"bar": "missed, with an error in a change of 13% (15% among films), against a bar of 10% and 69% for predicting no change", "least_change_taken_as_resolved": "17%"}}, "failed": {"Tauc gap, between like materials": "an error in a change of 29%, against a bar of 9% and 24% for predicting no change"}}, "atoms_in_the_cell": {"As": 34, "Te": 69}, "density_g_per_cm3": 5.398, "youngs_modulus_gpa": 17.316, "mean_coordination": 2.427, "mean_bond_length_angstrom": 2.693, "formation_energy_ev_per_atom": 0.12, "refractive_index": 4.568, "tauc_gap_ev": 0.744, "bulk_modulus_gpa": 14.046, "shear_modulus_gpa": 6.688, "hse06_gap_between_levels_at_gamma_ev": 0.525, "failures": ["It gave no response to a field. The electrons didn't reach self-consistency."], "structure_from_the_learned_potential": {"cubic_cell_side_angstrom": 14.883, "positions_angstrom": {"As": [[5.602, 8.503, 12.409], [4.634, 9.457, 1.285], [2.687, 1.926, 4.535], [11.433, 8.646, 11.414], [11.824, 12.908, 8.775], [0.949, 11.047, 8.435], [1.031, 7.245, 7.109], [4.149, 12.71, 10.572], [12.57, 10.998, 14.418], [2.153, 7.605, 4.11], [11.547, 5.327, 7.934], [12.115, 2.049, 13.033], [3.89, 2.265, 9.508], [3.469, 4.891, 7.001], [14.43, 9.58, 9.943], [5.585, 10.953, 12.781], [2.93, 10.565, 10.382], [14.718, 4.113, 11.402], [6.785, 12.385, 8.652], [8.036, 10.388, 5.462], [14.847, 0.246, 6.122], [9.857, 2.829, 13.614], [5.006, 9.964, 3.697], [0.403, 2.566, 5.445], [5.696, 5.437, 9.841], [12.502, 0.129, 5.278], [10.921, 11.701, 2.917], [3.319, 4.704, 9.464], [0.319, 13.415, 1.678], [10.13, 9.065, 5.146], [12.036, 8.204, 2.225], [7.198, 4.531, 1.743], [2.34, 10.419, 1.279], [9.927, 9.422, 2.741]], "Te": [[3.208, 7.887, 13.315], [11.923, 2.79, 4.695], [12.122, 8.951, 8.806], [2.91, 4.314, 0.386], [5.757, 6.239, 7.35], [4.86, 8.862, 9.92], [9.348, 6.817, 8.069], [6.473, 2.596, 12.833], [11.536, 7.668, 14.498], [2.452, 10.606, 3.978], [5.042, 5.948, 1.061], [14.067, 13.22, 14.162], [3.134, 4.95, 12.537], [14.193, 13.065, 9.813], [14.248, 4.585, 13.972], [2.005, 4.934, 3.632], [9.758, 4.901, 11.995], [0.245, 0.816, 8.824], [14.738, 11.45, 6.009], [0.605, 3.62, 7.866], [6.442, 2.923, 9.415], [13.822, 8.299, 5.885], [12.724, 5.75, 5.581], [9.152, 0.234, 10.621], [10.569, 3.858, 1.049], [14.343, 7.306, 13.588], [2.101, 10.556, 12.892], [9.512, 14.431, 6.232], [6.673, 4.001, 4.252], [6.074, 1.232, 3.712], [12.912, 14.442, 2.578], [2.239, 13.495, 12.182], [13.924, 2.435, 2.34], [11.263, 14.552, 12.35], [3.35, 13.7, 8.192], [7.33, 5.413, 13.378], [12.064, 12.062, 6.252], [13.456, 10.378, 2.462], [3.671, 13.661, 0.456], [7.833, 7.171, 2.223], [12.278, 3.285, 10.714], [1.65, 0.693, 0.958], [2.693, 9.282, 7.108], [6.225, 11.36, 0.434], [6.031, 1.806, 0.807], [7.154, 14.809, 7.53], [8.29, 12.517, 3.921], [10.159, 3.319, 6.944], [7.009, 14.218, 12.181], [4.647, 13.491, 3.1], [3.668, 2.076, 12.312], [8.326, 0.193, 0.549], [0.607, 1.634, 11.774], [1.479, 7.926, 1.575], [8.482, 8.02, 14.389], [8.815, 8.423, 11.319], [11.706, 11.195, 11.852], [4.772, 7.396, 4.323], [9.751, 1.588, 2.517], [8.762, 10.899, 7.935], [0.636, 7.231, 9.706], [2.244, 14.194, 4.659], [8.784, 6.825, 5.314], [11.419, 0.625, 8.186], [10.259, 11.944, 0.377], [4.915, 11.838, 6.853], [7.989, 11.477, 11.864], [4.39, 2.438, 6.538], [14.346, 5.274, 2.614]]}}, "structure_relaxed_by_dft": {"cubic_cell_side_angstrom": 15.171, "positions_angstrom": {"As": [[5.909, 8.872, 12.622], [4.614, 9.522, 1.383], [3.684, 1.799, 4.136], [11.876, 9.044, 11.724], [12.014, 13.224, 8.763], [0.951, 10.993, 8.671], [0.976, 7.293, 6.931], [4.101, 13.014, 10.638], [12.925, 11.321, 14.732], [2.231, 7.37, 4.157], [11.554, 5.666, 8.199], [12.463, 2.136, 13.504], [3.79, 2.052, 10.008], [3.266, 4.545, 6.961], [14.834, 9.308, 10.149], [5.839, 11.322, 13.047], [3.048, 10.77, 10.549], [15.165, 4.464, 11.958], [6.848, 12.783, 8.768], [7.99, 10.559, 5.752], [14.908, 15.137, 6.025], [10.172, 2.895, 14.072], [4.906, 10.11, 3.892], [0.749, 1.984, 4.977], [5.146, 5.412, 9.979], [12.443, 0.293, 5.686], [11.185, 11.946, 3.001], [2.916, 4.342, 9.42], [0.402, 13.68, 1.648], [10.127, 9.313, 5.388], [12.049, 8.421, 2.466], [7.481, 4.733, 1.805], [2.356, 10.591, 1.237], [9.976, 9.748, 2.947]], "Te": [[3.609, 8.338, 13.796], [11.853, 2.92, 5.166], [12.424, 9.178, 9.081], [2.954, 4.754, 0.356], [5.532, 6.159, 7.537], [4.908, 8.949, 10.197], [9.32, 7.094, 8.336], [6.742, 2.939, 12.889], [11.656, 7.94, 15.031], [2.384, 10.732, 3.898], [5.259, 6.098, 1.182], [14.488, 13.45, 14.416], [3.351, 5.461, 12.823], [14.446, 13.579, 9.63], [14.562, 4.877, 14.564], [1.958, 4.888, 3.512], [10.231, 5.009, 12.535], [0.105, 0.937, 8.433], [15.022, 11.585, 6.243], [0.343, 3.698, 6.897], [6.359, 2.918, 10.018], [13.981, 8.563, 6.105], [12.58, 6.134, 5.828], [9.468, 0.38, 11.072], [11.028, 3.641, 1.324], [14.81, 7.591, 14.211], [2.289, 10.881, 13.069], [9.451, 14.447, 5.928], [6.985, 4.034, 4.324], [6.377, 1.406, 3.484], [13.429, 14.71, 2.808], [1.919, 13.646, 11.965], [14.183, 2.339, 2.88], [11.648, 14.948, 12.688], [3.377, 13.71, 8.182], [7.652, 5.564, 13.641], [12.358, 12.313, 6.273], [13.517, 10.613, 2.702], [3.627, 13.927, 0.124], [8.092, 7.252, 2.342], [12.815, 3.446, 11.237], [1.792, 0.632, 0.905], [2.59, 9.303, 7.319], [6.374, 11.276, 0.502], [6.394, 1.656, 0.658], [7.253, 15.088, 7.444], [8.144, 12.661, 4.089], [10.095, 3.661, 7.225], [7.183, 14.687, 12.382], [4.971, 13.511, 2.629], [3.502, 2.451, 12.61], [8.76, 0.071, 0.583], [0.77, 1.964, 11.909], [1.062, 8.229, 1.513], [8.838, 8.222, 14.744], [9.251, 8.987, 11.883], [12.419, 11.561, 12.125], [4.772, 7.459, 4.459], [9.993, 1.391, 2.702], [8.851, 11.285, 8.105], [0.578, 6.943, 9.556], [3.047, 14.429, 4.369], [8.777, 7.05, 5.641], [11.443, 0.579, 8.144], [10.607, 12.281, 0.419], [5.059, 11.797, 7.083], [8.223, 11.955, 12.098], [4.269, 2.121, 6.67], [14.537, 5.475, 2.838]]}}, "run_times": ["melt and quench on a learned NEP in LAMMPS, and an anneal on PET-MAD-S 1.6, 6 runs (97 to 103 atoms): 985 to 1,357 s each on 4 vCPUs (AMD EPYC).", "r²SCAN+rVV10 relaxation in VASP, 6 runs (97 to 103 atoms): 1,513 to 4,142 s each on 16 vCPUs (AMD EPYC, Intel Xeon).", "r²SCAN response to a field in VASP, with no result, 3 runs: 101 to 16,566 s each on 16 vCPUs (AMD EPYC, Intel Xeon).", "r²SCAN+rVV10 elastic constants in VASP, 6 runs (97 to 103 atoms): 964 to 2,455 s each on 16 vCPUs (AMD EPYC, Intel Xeon).", "HSE06 levels in VASP, 4 runs (97 to 103 atoms): 163 to 347 s each on 16 vCPUs (AMD EPYC, Intel Xeon).", "r²SCAN optical spectrum in VASP, 4 runs (97 to 103 atoms): 557 to 2,065 s each on 16 vCPUs (AMD EPYC).", "r²SCAN response to a field in VASP (97 atoms): 7,166 s on 16 vCPUs (Intel Xeon)."]}